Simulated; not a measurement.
{"formula": "NbPt14Zn", "space_group": "P4/mmm", "property": "Bader charges", "method": {"name": "r²SCAN, with Bader's analysis of the density", "program": "our DFT code", "known_error": "In our tests on over 100 crystals, our DFT code's and VASP's mean charges of an element differed by 0.01 e in the median, and by about 0.3 e at most, in perchlorates, where our DFT code's match a calculation with all the electrons."}, "notes": ["Sites are numbered by element in the order of the structure's list, and are given only where an element's atoms differ by 0.05 e or more.", "A Bader charge is not an oxidation state: in a salt it's usually smaller, and in an alloy it also counts how the atoms share the space.", "Our own script averages the atoms' charges, and gives any maximum of the density on a bond between two like atoms of a non-metal or metalloid to those atoms.", "Electrons between the atoms, as in an electride, count as an atom's unless the density has a maximum there.", "The values leave out spin–orbit coupling."], "structure": {"cell": {"a": 5.55, "c": 7.928}, "sites": [["Nb", "1a", 0, 0, 0], ["Pt", "1b", 0, 0, 0.5], ["Pt", "1d", 0.5, 0.5, 0.5], ["Pt", "2e", 0, 0.5, 0.5], ["Pt", "2f", 0, 0.5, 0], ["Pt", "8r", 0.25, 0.25, 0.2434], ["Zn", "1c", 0.5, 0.5, 0]], "relaxed_in": "r²SCAN", "starting_structure": "a calculated one from the Alexandria database"}, "values": {"mean_charges_e": {"Nb": 1.75, "Pt": -0.18, "Zn": 0.83}, "charges_of_unlike_sites_e": {"Pt1": -0.01, "Pt2": -0.11, "Pt3": -0.05, "Pt4": -0.32, "Pt5": -0.21}, "mean_basin_volumes_Å3": {"Nb": 11.2, "Pt": 16.0, "Zn": 9.7}}, "ground_state": {"method": "r²SCAN", "program": "our DFT code", "energy_above_hull_meV_per_atom": 41, "magnetic_order": "none"}, "run_times": {"this_property": ["Our DFT code, r²SCAN single point with Bader charges (16 atoms, 864 k-points): 39 s on 16 vCPUs (Intel Xeon)."]}}